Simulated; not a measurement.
{"formula": "ZnSnSbP", "space_group": "Cc", "property": "Seebeck coefficient against doping and temperature", "of": {"carriers": "holes"}, "method": {"name": "Boltzmann equation at a constant relaxation time, on r²SCAN's bands with spin–orbit coupling and without rVV10", "program": "The DFT code and BoltzTraP2 26.3.1", "known_error": "In our tests on 18 doped crystals with gaps under 1 eV in r²SCAN, it missed 76 measured coefficients by 24 μV/K in the median, and nine in ten by under 100."}, "notes": ["BoltzTraP2 interpolated the bands from 730 k-points that symmetry leaves distinct, and misses further points near the edges by about 3 meV.", "The undoped values hang on the gap, and the coefficient above all on the assumption that electrons and holes have the same relaxation time. At 300 and 600 K they hold only for a perfect crystal, since a real one's defects can outnumber so few carriers. At 300 K the coefficient can be tens of μV/K off, since the sums count no state over 18 kT from the Fermi level.", "Each mass is that of one parabolic band with as many holes and the same conductivity or Seebeck coefficient. Those are of the holes alone, and count the undoped crystal's own among them.", "The values without an axis are for grains of all orientations side by side. In so low a symmetry the axes are the conductivity's principal ones, which are found anew at each doping and temperature.", "While one sign of carrier conducts, the coefficient depends on how the relaxation time changes with energy, and not on its length. The second set of values has scattering in proportion to the density of states, which in doped crystals missed measurements by more, nearly always falling short, and sometimes had the wrong sign.", "Doping only moves the Fermi level in the static crystal's bands, which is crude at 10²¹ per cm³. Phonon drag and polarons are left out, and whether the crystal can be so doped or so heated isn't calculated.", "The remaining notes are on the crystal's structure and ground state.", "Without spin–orbit coupling, a narrow gap in r²SCAN+rVV10 of a compound of Sb, Te, Hg or Tl can be too wide as well as too narrow."], "caution": "Some of these results are doubtful; see the notes after them.", "structure": {"cell": {"a": 8.429, "b": 8.431, "c": 7.268, "beta": 125.34}, "sites": [["Zn", "4a", 0, 0.1494, 0], ["Sn", "4a", 0.0378, 0.3886, 0.5008], ["Sb", "4a", 0.1316, 0.1097, 0.7513], ["P", "4a", 0.1564, 0.3652, 0.2499]], "relaxed_in": "r²SCAN+rVV10", "starting_structure": "a calculated one from the Open Quantum Materials Database"}, "values": {"net_doping_per_cm3": [1e+18, 1e+19, 1e+20, 1e+21], "seebeck_coefficient_microvolt_per_K": {"300 K": [345, 174, 74, 33], "600 K": [467, 290, 143, 65], "900 K": [63, 350, 203, 94]}, "seebeck_coefficient_with_scattering_by_density_of_states_microvolt_per_K": {"300 K": [254, 90, 18, 7], "600 K": [346, 184, 53, 16], "900 K": [-56, 222, 95, 25]}, "seebeck_coefficient_by_axis_microvolt_per_K": {"best conducting": {"300 K": [341, 168, 65, 26], "600 K": [458, 276, 128, 53], "900 K": [152, 337, 183, 79]}, "second": {"300 K": [357, 190, 89, 37], "600 K": [485, 317, 166, 71], "900 K": [-43, 367, 227, 101]}, "third": {"300 K": [372, 202, 100, 45], "600 K": [503, 339, 186, 86], "900 K": [-91, 389, 254, 120]}}, "conductivity_over_relaxation_time_1e18_per_ohm_m_s": {"300 K": [0.13, 1.2, 7.9, 53], "600 K": [0.097, 0.92, 7.4, 52], "900 K": [0.23, 0.79, 6.8, 51]}, "conductivity_over_relaxation_time_by_axis_1e18_per_ohm_m_s": {"best conducting": {"300 K": [0.31, 2.7, 16, 81], "600 K": [0.21, 2.0, 15, 79], "900 K": [0.4, 1.6, 13, 76]}, "second": {"300 K": [0.064, 0.59, 5.1, 46], "600 K": [0.056, 0.54, 5.0, 46], "900 K": [0.18, 0.53, 4.9, 45]}, "third": {"300 K": [0.026, 0.25, 2.4, 31], "600 K": [0.026, 0.25, 2.6, 32], "900 K": [0.1, 0.28, 2.7, 32]}}, "undoped_seebeck_coefficient_microvolt_per_K": {"300 K": -320, "600 K": -181, "900 K": -138}, "undoped_seebeck_coefficient_with_scattering_by_density_of_states_microvolt_per_K": {"300 K": -736, "600 K": -313, "900 K": -171}, "undoped_seebeck_coefficient_by_axis_microvolt_per_K": {"best conducting": {"300 K": -54, "600 K": -38, "900 K": -37}, "second": {"300 K": -641, "600 K": -346, "900 K": -237}, "third": {"300 K": -735, "600 K": -395, "900 K": -285}}, "undoped_conductivity_over_relaxation_time_1e18_per_ohm_m_s": {"300 K": 3e-05, "600 K": 0.018, "900 K": 0.23}, "undoped_conductivity_over_relaxation_time_by_axis_1e18_per_ohm_m_s": {"best conducting": {"300 K": 5.1e-05, "600 K": 0.031, "900 K": 0.37}, "second": {"300 K": 2.5e-05, "600 K": 0.016, "900 K": 0.2}, "third": {"300 K": 1.4e-05, "600 K": 0.0084, "900 K": 0.12}}, "undoped_carriers_of_each_sign_per_cm3": {"300 K": 76000000000000.0, "600 K": 6.9e+16, "900 K": 1.1e+18}, "fermi_level_below_the_valence_band_top_eV": {"300 K": [-0.03, 0.04, 0.17, 0.45], "600 K": [-0.15, -0.02, 0.14, 0.44], "900 K": [-0.25, -0.11, 0.1, 0.42]}, "conductivity_mass_in_electron_masses": {"300 K": [0.21, 0.24, 0.36, 0.53], "600 K": [0.29, 0.31, 0.38, 0.54], "900 K": [0.36, 0.37, 0.41, 0.56]}, "seebeck_mass_in_electron_masses": {"300 K": [0.31, 0.35, 0.55, 1.1], "600 K": [0.45, 0.47, 0.62, 1.1], "900 K": [0.59, 0.6, 0.71, 1.1]}, "highest_power_factor_over_relaxation_time_1e10_W_per_m_K2_s": {"300 K": 5.7, "600 K": 22, "900 K": 45}, "doping_at_that_power_factor_per_cm3": {"300 K": 1e+21, "600 K": 1e+21, "900 K": 1e+21}, "seebeck_coefficient_at_that_power_factor_microvolt_per_K": {"300 K": 33, "600 K": 65, "900 K": 94}, "with_a_coefficient_of_at_least_100_microvolt_per_K": {"highest_power_factor_over_relaxation_time_1e10_W_per_m_K2_s": {"300 K": 4.0, "600 K": 19, "900 K": 44}, "doping_at_that_power_factor_per_cm3": {"300 K": 4e+19, "600 K": 3e+20, "900 K": 8e+20}, "seebeck_coefficient_at_that_power_factor_microvolt_per_K": {"300 K": 101, "600 K": 100, "900 K": 101}}, "gap_of_these_bands_eV": 0.53}, "ground_state": {"method": "r²SCAN+rVV10", "program": "dft", "energy_above_hull_meV_per_atom": 24, "magnetic_order": "none"}, "notes_on_the_results": {"notes": ["The undoped crystal's own electrons and holes change the coefficient by 10 μV/K or more up to 10¹⁸ per cm³ at 600 K and up to 10¹⁹ at 900 K, and the second set's often at heavier doping and lower temperature too. Those values hang on the gap, and on giving electrons and holes the same relaxation time. r²SCAN usually makes a gap too narrow. HSE06 gives these bands a gap of 0.91 eV.", "The bands have a gap of 0.53 eV, against a gap of 0.60 eV without spin–orbit coupling.", "Within 0.3 eV of their top, the valence bands have maxima at Γ (one valley) and at Γ (one valley, 0.19 eV lower).", "The highest power factor is sought among the dopings of 10¹⁷ to 10²¹ per cm³ that give the coefficient the carriers' own sign, and leave the Fermi level within 0.5 eV of the gap. At 300, 600 and 900 K it is still rising at one of those limits. At 300, 600 and 900 K its coefficient is under 100 μV/K in size, so the carriers' own conduction of heat would leave a poor thermoelectric."]}, "run_times": {"this_property": ["r²SCAN single point, 2 runs (8 atoms): 9 s (48 k-points) and 14 s (200 k-points) on 4 vCPUs (Intel Xeon).", "r²SCAN single point with band energies (8 atoms, 120 k-points, bands at 172 k-points): 23 s on 4 vCPUs (AMD EPYC 9R45).", "r²SCAN single point with band energies (8 atoms, 120 k-points, bands at 15 k-points): 3 s on one H100 GPU.", "r²SCAN+SOC single point with band energies, 4 runs (8 atoms, 100 k-points): from 22 s (bands at 63 k-points) to 75 s (bands at 259 k-points) on 16 vCPUs (AMD EPYC), summing to 3.8 min.", "BoltzTraP2, band interpolation and Boltzmann transport (8 atoms, 16 bands, 730 irreducible k-points): 29 s on 4 vCPUs (AMD EPYC).", "BoltzTraP2, band interpolation and search for valleys (8 atoms, 16 bands, 730 irreducible k-points): 27 s on 4 vCPUs (AMD EPYC).", "Together these used 68 vCPU-minutes and 3 s of an H100."]}}